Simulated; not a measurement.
{"defect": "one of the stack's own Ge–Ge bonds", "passivant": "N", "place": "1.1 Å into the Ge from interface 1, Ge(001) under GeO₂", "stack": "GeO₂ on Ge(001)", "series": ["the passivants of one bond (at Ge89–Ge96, one of the stack's own Ge–Ge bonds) in a stack of GeO₂ on Ge(001), by the passivant"], "model": "The clean cell has 193 atoms and is 11.4 × 11.4 Å in the plane. It repeats 18 Å of Ge and 11 Å of amorphous GeO₂, with no vacuum. In the plane the Ge has r²SCAN's lattice constant (a = 5.677 Å). The film is one small, fully bonded network of about 3.6 g/cm³, which stands in for the glass. The channel's atoms with one, two and three bonds to O number 4, 4 and 0 at interface 1, and 1, 4 and 3 at interface 2. The cell is one of 48 networks that were annealed by switching bonds under a model of springs, with six H atoms on chosen sorts of site. The learned potential PET-MAD relaxed the lowest, and r²SCAN chose among eight for a low energy, a clean gap, a small field in the channel and a usual density. The cell was aged until 47 anneals and pushes with PET-MAD proposed nothing that r²SCAN put 0.01 eV lower. r²SCAN then relaxed its atoms and its period. A real interface has many local structures, and this is only one.", "method": "Plane-wave PAW DFT in our DFT code, with waves that fade out about a cutoff of 510 eV and end at 561, the one k-point (¼, ¼, ¼) and 0.01 eV of Gaussian smearing. The meta-GGA r²SCAN and the screened hybrid HSE06 each relaxed all the atoms, at a fixed lattice. The learned potential PET-MAD, which knows no charge, relaxed 44 starts of the bare defect and 46 with the passivant, and proposed their forms. Rough neutral single points, and then the relaxed states' orbitals, suggested which charges could be stable with the Fermi level between about -1.6 and 1.6 eV on HSE06's scale below. No charge past ±4 was tried, nor past ±2 in a cell that differs from the clean one only by an O atom or an added H. r²SCAN relaxed the likeliest forms, and any that were built by rule, with the charge +2, +1 or 0 when bare and +3, +2, +1, 0 or −1 with the passivant. In each charge that the bare defect or the passivated one held, it also relaxed any new form among the lowest two that another learned potential found from those forms and 32 or more distortions. For the bare and the passivated defect that search had two rounds, whose starts and forms are counted together, repeats included. The second had more and other distortions, and handed up to twice as many forms to r²SCAN. HSE06 relaxed the lowest of them, and further starts. Each charge's lowest state was then solved again with a free spin and a search for lower electronic states. A charge counts only if it stays at the defect, and its periodic images are removed by this study's own solution of Komsa and Pasquarello's model for layered dielectrics. The single points are only of the charges that HSE06 holds. So small a cell can't show a shallow level. A layer's band edges are calculated apart, in the same functional on a k-mesh, and lined up by the potential at its inner atoms. They are the bulk material's, and lack a thin layer's confinement, though a monolayer's are those of the lone sheet. A crystal's have r²SCAN's shift from spin–orbit coupling, which nothing else has, and a glass's lie in the tails of its bands. No energy has vibrations or temperature.", "known_errors": "Against 10 measured activation energies of H₂'s reaction with dangling bonds and of the H's loss, with zero-point terms, HSE06 was 0.35 eV off on average (16% of their size). That missed our marks, but beat predicting no change between like cases. The others' mean misses were: HISS 0.36 eV (17%), r²SCAN 0.39 eV (18%). At the Si and Ge of a channel, its barriers counted from H₂ in the gas were on average 0.33 eV too low (21%), and its energies to free an H atom 0.48 eV too high (18%). Some of the measured barriers count from H₂ dissolved in the oxide, which could move that first error by 0.1 eV (6%) either way. Those are all in Si, SiGe, SiC or SiO₂, and no other material's, passivant's or step's energy was checked. r²SCAN's anharmonic X–H stretches were on average 2.6% from 12 measured ones, some of them on free surfaces. That failed our check, as it did no better between like cases than predicting no change. Against 10 measured levels of dangling bonds at Si and SiC under SiO₂, HSE06 was 0.58 eV off on average (28% of the gap). That failed our check, as it did no better between like cases than predicting no change. On Si its +1/0 levels were on average 0.31 eV too low (28%), and its 0/−1 levels 0.13 eV too high (12%). On SiC those of a C adatom over a second-layer C, which may not be the measured centre, were 2.01 eV too high (62%). Against 46 measured levels of main-group defects in bulk crystals, placed in the middle of such stacks' channels, HSE06 gave a value for 43, and was 0.13 eV off on average (7% of the gap). That missed our marks, but beat predicting no change between like cases. Against 24 measured levels of transition metals placed likewise, HSE06 was 0.18 eV off on average (13% of the gap). That passed our check. Against 9 measured levels in insulators, which are less surely assigned, HSE06 gave a value for 7, and was 0.54 eV off on average (8% of the insulator's calculated gap), mostly too low. That missed our marks, but beat predicting no change between like cases. Against 36 measured valence offsets at insulators, HSE06 was 0.73 eV off on average (36% of their size), mostly too low. That missed our marks, but beat predicting no change between like cases. HSE06's isotropic hyperfine couplings were a median of 22% from 9 measured ones. That missed our marks, but beat predicting no change between like cases. This stack's HSE06 barrier for holes from Ge into amorphous GeO₂, as a mean over its interfaces, is 0.64 eV (16%) under the median of 3 laboratories' measurements, which span 0.9 eV. A 4×4 k-mesh moved r²SCAN's formation energies of seven defects by up to 0.03 eV (about 1%) in a stack on Si that is 12 Å wide, and a Si vacancy's by 0.18 eV (about 5%) in one of 11 Å. The search for forms had one round unless the method says two, and it can miss a lower one, above all in a glass. After one round, a harder search put some charge over 0.1 eV lower in r²SCAN in 18 of 70 random defects, by 0.55 eV on average (19% of those formation energies) and up to 1.3. After two, a third round did so in 8 of 50 others, by 0.47 eV on average (23% of those formation energies) and up to 1.0. A state with fewer than two unpaired electrons had our DFT code's light search for lower electronic states, and its standard one lowered none of 180 such states. In 139 defects, VASP's r²SCAN levels on the same structures differed by 0.02 eV on average (0.8% of the first layer's HSE06 gap). In 73 cases drawn at random, a wider search from another seed found a passivated form over 0.1 eV lower in r²SCAN for 21, by up to 3.44 eV (74% of its binding energy). In 69 cases, VASP's r²SCAN binding energy on the same structures differed by 0.03 eV on average (0.5%).", "notes": ["In HSE06's charge +1 the named bond is still whole, and another has broken.", "Bare: Other charges were tried only in r²SCAN, which gave none that HSE06 took up. This cell can't show a shallow level.", "With the passivant: In r²SCAN charge −1 lies 0.80 eV lower, by its relaxation alone, once the defect has moved to a site nearby, which isn't counted here.", "With the passivant: In HSE06 these atoms have left their sites in the clean stack, by up to 1.5 Å: in charge +1, Ge92. The energies and levels of such a charge include that rearrangement."], "conventions": "Edges, levels and orbitals count from each functional's own valence edge of Ge, where that layer comes nearest to the bare defect. A built-in field makes that edge vary with depth, which moves any energy that changes the charge. A binding energy is what it takes to remove the passivant, and a reaction energy is negative where passivation gives energy off. An energy at an edge or at mid-gap has the Fermi level there in Ge, and each defect in its lowest held charge. Atoms keep their numbers in the clean stack, added ones follow those, and z runs across the layers. Each near atom is at its periodic image nearest the defect, so a bond may cross the cell's edge. An IAO charge is an atom's charge in our DFT code's intrinsic atomic orbitals.", "band_edges_eV": {"HSE06": {"Ge": {"valence": 0.0, "conduction": 0.67}, "amorphous GeO₂": {"valence": -3.55, "conduction": 1.64}}, "HISS": {"Ge": {"valence": 0.0, "conduction": 0.93}, "amorphous GeO₂": {"valence": -4.05, "conduction": 2.23}}, "TASK": {"Ge": {"valence": 0.0, "conduction": 0.73}, "amorphous GeO₂": {"valence": -3.13, "conduction": 2.1}}, "r²SCAN": {"Ge": {"valence": 0.0, "conduction": 0.26}, "amorphous GeO₂": {"valence": -2.88, "conduction": 1.06}}, "G₀W₀ from HSE06, in the bulk crystal, on HSE06's scale, with no like correction to the defect's levels": {"known_error": "G₀W₀'s edges aren't shown to be better than the hybrids'.", "Ge": {"valence": -0.51, "conduction": 0.27}}}, "binding_energy_eV": {"against a free N atom": {"with both in charge 0": {"HSE06": 3.34, "HISS": 3.09, "r²SCAN": 3.49}, "at the valence edge": {"HSE06": 3.75, "HISS": 3.56, "r²SCAN": 3.67}, "at mid-gap": {"HSE06": 3.42, "HISS": 3.1, "r²SCAN": 3.53}, "at the conduction edge": {"HSE06": 3.62, "HISS": 3.4, "r²SCAN": 3.58}}}, "reaction_energy_at_mid-gap_eV": {"exchanging atoms with N₂ molecules": {"HSE06": 1.48, "HISS": 1.59, "r²SCAN": 1.25}, "from NH₃, giving off 3/2 H₂": {"HSE06": 2.59, "HISS": 2.82, "r²SCAN": 2.24}}, "effect on the gap of Ge": {"bare, it is neutral across the gap; with the passivant, it has a deep level in the gap": ["HSE06", "HISS", "TASK", "r²SCAN"]}, "lowest_held_charges_as_the_Fermi_level_rises_through_that_gap": {"bare": {"HSE06": ["0"], "HISS": ["0"], "TASK": ["0"], "r²SCAN": ["0"]}, "passivated": {"HSE06": ["+1", "−1"], "HISS": ["+1", "0", "−1"], "TASK": ["+1", "0", "−1"], "r²SCAN": ["+1", "−1"]}}, "charge_transition_levels_eV": {"bare": "No deep level was found.", "passivated": {"+1/0, which are never the lowest together in HSE06": {"HSE06": 0.42, "HISS": 0.47, "TASK": 0.08, "r²SCAN": 0.18}, "+1/−1": {"HSE06": 0.4, "HISS": 0.55, "TASK": 0.15, "r²SCAN": 0.18}, "0/−1, which are never the lowest together in HSE06": {"HSE06": 0.38, "HISS": 0.62, "TASK": 0.23, "r²SCAN": 0.17}}}, "agreement_of_the_functionals": {"spread_of_the_binding_energy_at_mid-gap": "0.43 eV, or 13% of HSE06's binding energy", "all_give_the_reaction_with_the_elements_one_sign": true}, "bare_at_mid-gap_in_HSE06": [{"charge": "0", "net_spin_moment_mu_B": 0, "atoms": [{"atom": "Ge89", "bonds_angstrom": {"O192": 1.785, "Ge86": 2.424, "Ge83": 2.46, "Ge96": 2.509}, "bond_angles_degrees": [100.8, 104.0, 106.2, 109.0, 111.3, 124.4], "iao_charge": 0.46, "iao_charge_in_the_clean_stack": 0.46}, {"atom": "Ge96", "bonds_angstrom": {"O150": 1.779, "Ge87": 2.42, "Ge88": 2.441, "Ge89": 2.509}, "bond_angles_degrees": [100.0, 106.4, 106.5, 109.4, 114.4, 119.0], "iao_charge": 0.45, "iao_charge_in_the_clean_stack": 0.45}], "distances_across_the_defect_angstrom": {"Ge89–Ge96": 2.51}, "largest_move_of_a_host_atom_angstrom": {"within 5 Å": 0.01, "beyond": 0.0}, "included_correction_for_periodic_images_eV": 0.0}], "passivated_in_HSE06": [{"charge": "+1", "net_spin_moment_mu_B": 0, "atoms": [{"atom": "N194", "bonds_angstrom": {"Ge92": 1.808, "Ge83": 1.887, "Ge89": 1.887}, "bond_angles_degrees": [112.4, 117.5, 129.9], "iao_charge": -0.92}, {"atom": "Ge89", "bonds_angstrom": {"O192": 1.792, "N194": 1.887, "Ge96": 2.508, "Ge86": 2.522}, "bond_angles_degrees": [94.8, 105.6, 106.4, 108.3, 109.1, 130.4], "iao_charge": 0.76, "iao_charge_in_the_clean_stack": 0.46}, {"atom": "Ge96", "bonds_angstrom": {"O150": 1.786, "Ge87": 2.428, "Ge88": 2.438, "Ge89": 2.508}, "bond_angles_degrees": [101.2, 103.6, 107.1, 108.9, 113.7, 121.4], "iao_charge": 0.44, "iao_charge_in_the_clean_stack": 0.45}, {"atom": "Ge83", "bonds_angstrom": {"N194": 1.887, "Ge75": 2.475, "Ge74": 2.486, "Ge84": 2.771}, "bond_angles_degrees": [103.8, 105.9, 106.2, 111.4, 112.1, 117.4], "iao_charge": 0.35, "iao_charge_in_the_clean_stack": -0.06}, {"atom": "Ge92", "bonds_angstrom": {"N194": 1.808, "O145": 1.82, "O141": 1.946, "Ge97": 2.488}, "bond_angles_degrees": [81.6, 100.0, 111.4, 117.1, 120.7, 120.9], "iao_charge": 1.07, "iao_charge_in_the_clean_stack": 0.45}, {"atom": "Ge84", "bonds_angstrom": {"Ge76": 2.47, "Ge79": 2.472, "Ge95": 2.578, "Ge83": 2.771}, "bond_angles_degrees": [96.0, 98.8, 100.8, 101.4, 106.5, 148.6], "iao_charge": -0.12, "iao_charge_in_the_clean_stack": -0.1}], "distances_across_the_defect_angstrom": {"Ge89–Ge96": 2.51}, "new_bonds_angstrom": {"Ge83–Ge84": 2.77, "Ge83–N194": 1.89, "Ge89–N194": 1.89, "Ge92–O141": 1.95, "Ge92–N194": 1.81}, "broken_bonds_angstrom": {"Ge83–Ge89": 3.23, "Ge83–Ge92": 3.07, "Ge84–Ge92": 3.97}, "largest_move_of_a_host_atom_angstrom": {"within 5 Å": 1.55, "beyond": 0.68}, "included_correction_for_periodic_images_eV": 0.05, "near_atoms_angstrom": {"Ge89": [0.35, 0.45, 0.08], "Ge96": [-1.43, -1.29, -0.18], "N194": [2.03, -0.39, 0.18], "O192": [0.1, 1.27, 1.66], "Ge86": [-0.42, 2.42, -1.29], "O150": [-2.15, -1.42, 1.45], "Ge83": [2.85, -0.89, -1.45], "Ge131": [0.32, 0.67, 3.26], "Ge88": [-0.39, -3.22, -1.26], "Ge75": [1.0, -1.87, -2.77], "Ge92": [2.97, -0.95, 1.62], "O141": [1.73, -0.48, 3.04], "Ge78": [-1.91, 1.15, -2.78], "Ge87": [-3.28, -0.35, -1.44], "Ge122": [-1.53, -1.79, 3.02], "O156": [-0.07, -2.76, 2.93], "O182": [-2.12, 3.48, 1.69], "O145": [2.72, -2.61, 2.31], "Ge126": [1.49, -2.26, 3.51], "Ge94": [-1.62, 4.14, 0.12], "Ge74": [3.86, 1.06, -2.61], "Ge73": [1.01, 3.86, -2.68], "O158": [3.4, 3.57, 1.57], "Ge97": [5.36, -0.27, 1.74], "Ge84": [4.82, -2.83, -1.34], "Ge79": [-4.78, -1.78, -2.74], "Ge76": [3.74, -4.54, -2.75], "Ge95": [-5.14, -4.48, 0.07]}}, {"charge": "0", "net_spin_moment_mu_B": 1, "atoms": [{"atom": "N194", "bonds_angstrom": {"Ge89": 1.86, "Ge96": 1.88, "Ge83": 1.882}, "bond_angles_degrees": [104.4, 125.7, 128.9], "iao_charge": -0.91}, {"atom": "Ge89", "bonds_angstrom": {"O192": 1.785, "N194": 1.86, "Ge86": 2.472}, "bond_angles_degrees": [97.1, 107.0, 112.2], "iao_charge": 0.75, "iao_charge_in_the_clean_stack": 0.46}, {"atom": "Ge96", "bonds_angstrom": {"O150": 1.774, "N194": 1.88, "Ge88": 2.426, "Ge87": 2.471}, "bond_angles_degrees": [93.8, 101.5, 108.7, 112.2, 120.1, 121.9], "iao_charge": 0.8, "iao_charge_in_the_clean_stack": 0.45}, {"atom": "Ge83", "bonds_angstrom": {"N194": 1.882, "Ge75": 2.425, "Ge92": 2.504, "Ge74": 2.641}, "bond_angles_degrees": [94.5, 102.8, 103.9, 109.7, 122.5, 125.2], "iao_charge": 0.33, "iao_charge_in_the_clean_stack": -0.06}], "distances_across_the_defect_angstrom": {"Ge89–Ge96": 3.37}, "new_bonds_angstrom": {"Ge83–N194": 1.88, "Ge89–N194": 1.86, "Ge96–N194": 1.88}, "broken_bonds_angstrom": {"Ge83–Ge89": 2.96, "Ge89–Ge96": 3.37}, "largest_move_of_a_host_atom_angstrom": {"within 5 Å": 1.07, "beyond": 0.29}, "hirshfeld_spins": {"Ge89": 0.41, "Ge86": 0.16, "O192": 0.07}, "hyperfine_couplings_MHz": [{"atom": "Ge89", "isotope": "Ge-73", "isotropic": -224.5, "principal_values": [-265.7, -205.3, -202.7]}, {"atom": "Ge86", "isotope": "Ge-73", "isotropic": -42.0, "principal_values": [-63.0, -31.9, -31.1]}, {"atom": "O192", "isotope": "O-17", "isotropic": -5.0, "principal_values": [-32.3, 8.4, 8.9]}, {"atom": "N194", "isotope": "N-14", "isotropic": 8.5, "principal_values": [6.0, 6.5, 13.0]}], "localised_orbitals": [{"eV": 0.74, "spin": "down", "filling": 0.0, "share_on_the_near_atoms": 0.63, "largest_shares": {"Ge89": 0.27, "Ge86": 0.13, "O192": 0.04}}], "included_correction_for_periodic_images_eV": 0.0}, {"charge": "−1", "net_spin_moment_mu_B": 0, "atoms": [{"atom": "N194", "bonds_angstrom": {"Ge96": 1.855, "Ge83": 1.858, "Ge89": 1.941}, "bond_angles_degrees": [96.7, 125.3, 136.8], "iao_charge": -0.9}, {"atom": "Ge89", "bonds_angstrom": {"O192": 1.845, "N194": 1.941, "Ge86": 2.517}, "bond_angles_degrees": [88.1, 100.8, 101.0], "iao_charge": 0.52, "iao_charge_in_the_clean_stack": 0.46}, {"atom": "Ge96", "bonds_angstrom": {"O150": 1.781, "N194": 1.855, "Ge88": 2.432, "Ge87": 2.475}, "bond_angles_degrees": [93.3, 101.9, 109.3, 111.0, 119.7, 123.0], "iao_charge": 0.8, "iao_charge_in_the_clean_stack": 0.45}, {"atom": "Ge83", "bonds_angstrom": {"N194": 1.858, "Ge75": 2.428, "Ge92": 2.497, "Ge74": 2.645}, "bond_angles_degrees": [95.7, 102.5, 102.9, 109.3, 123.0, 125.2], "iao_charge": 0.35, "iao_charge_in_the_clean_stack": -0.06}], "distances_across_the_defect_angstrom": {"Ge89–Ge96": 3.53}, "new_bonds_angstrom": {"Ge83–N194": 1.86, "Ge89–N194": 1.94, "Ge96–N194": 1.86}, "broken_bonds_angstrom": {"Ge83–Ge89": 2.84, "Ge89–Ge96": 3.53}, "largest_move_of_a_host_atom_angstrom": {"within 5 Å": 1.26, "beyond": 0.29}, "localised_orbitals": [{"eV": 0.14, "spin": "both", "filling": 1.0, "share_on_the_near_atoms": 0.62, "largest_shares": {"Ge89": 0.22, "Ge86": 0.15, "N194": 0.05, "Ge94": 0.04}}], "included_correction_for_periodic_images_eV": 0.06}], "higher_forms_with_the_passivant": {"charge +1": {"r²SCAN": [{"eV_higher": 0.47, "net_spin_moment_mu_B": 0, "new_bonds_angstrom": {"Ge83–N194": 1.93, "Ge89–N194": 1.8, "Ge96–N194": 1.92}, "broken_bonds_angstrom": {"Ge83–Ge89": 3.08, "Ge89–Ge96": 3.18}}, {"eV_higher": 2.67, "net_spin_moment_mu_B": 0, "new_bonds_angstrom": {"Ge89–N194": 1.88, "Ge96–N194": 1.87, "O150–N194": 1.6}, "broken_bonds_angstrom": {"Ge89–Ge96": 3.41}}]}, "charge 0": {"HSE06": [{"eV_higher": 0.11, "net_spin_moment_mu_B": 1, "new_bonds_angstrom": {"Ge83–N194": 1.9, "Ge89–N194": 1.87, "Ge92–O141": 1.98, "Ge92–N194": 1.8}, "broken_bonds_angstrom": {"Ge83–Ge89": 3.23, "Ge83–Ge92": 3.04, "Ge84–Ge92": 3.76}}], "r²SCAN": [{"eV_higher": 0.13, "net_spin_moment_mu_B": 1, "new_bonds_angstrom": {"Ge83–Ge84": 2.82, "Ge83–N194": 1.9, "Ge89–N194": 1.88, "Ge92–O141": 1.99, "Ge92–N194": 1.81}, "broken_bonds_angstrom": {"Ge83–Ge89": 3.24, "Ge83–Ge92": 3.05, "Ge84–Ge92": 3.78}}, {"eV_higher": 0.19, "net_spin_moment_mu_B": 1, "new_bonds_angstrom": {"Ge89–N194": 1.77, "Ge96–N194": 1.77}, "broken_bonds_angstrom": {"Ge89–Ge96": 3.27}}, {"eV_higher": 0.43, "net_spin_moment_mu_B": 1, "new_bonds_angstrom": {"Ge83–N194": 1.89, "Ge89–N194": 1.87, "Ge96–N194": 1.9}, "broken_bonds_angstrom": {"Ge83–Ge89": 3.38, "Ge89–Ge96": 2.94}}]}, "charge −1": {"r²SCAN": [{"eV_higher": 0.32, "net_spin_moment_mu_B": 0, "new_bonds_angstrom": {"Ge83–N194": 1.87, "Ge89–N194": 1.97, "Ge96–N194": 1.89}, "broken_bonds_angstrom": {"Ge83–Ge89": 3.52, "Ge89–Ge96": 2.92}}, {"eV_higher": 0.56, "net_spin_moment_mu_B": 0, "new_bonds_angstrom": {"Ge86–N194": 1.88, "Ge89–N194": 1.95, "Ge96–N194": 1.87}, "broken_bonds_angstrom": {"Ge89–Ge96": 3.63}}]}}, "charges_tried_and_not_held_with_the_passivant": {"r²SCAN": {"+3": "a hole lay in the stack's own filled states, wholly or in part", "+2": "a hole lay in the stack's own filled states, wholly or in part"}}, "run_times": ["r²SCAN relaxation in our DFT code, 8 runs (193 atoms): 119 to 732 s each on 16 vCPUs (AMD EPYC, Intel Xeon).", "search of the defect's forms with the learned potential PET-MAD, 4 runs (193 to 194 atoms): 108 to 223 s each on 16 vCPUs (AMD EPYC, Intel Xeon).", "r²SCAN single point with a search for lower states in our DFT code, 2 runs (193 atoms): 159 to 292 s each on 16 vCPUs (AMD EPYC, Intel Xeon).", "r²SCAN rough single points on the proposed forms in our DFT code, 6 runs (193 to 194 atoms): 49 to 188 s each on 16 vCPUs (AMD EPYC, AMD EPYC 9755).", "relaxations with a learned potential, and not DFT, 8 runs (193 to 194 atoms): 5 to 13 s each on one shared H100.", "HSE06 relaxation in our DFT code, 2 runs (193 atoms): 305 to 317 s each on 32 vCPUs (AMD EPYC, Intel Xeon).", "HSE06 single point with a search for lower states in our DFT code (193 atoms): 48 s on one H200.", "HSE06 single point with a search for lower states in our DFT code (193 atoms): 1,381 s on 32 vCPUs (AMD EPYC 9755).", "HISS single point with a search for lower states in our DFT code (193 atoms): 892 s on 32 vCPUs (AMD EPYC).", "HISS single point with a search for lower states in our DFT code (193 atoms): 60 s on one H200.", "TASK single point with a search for lower states in our DFT code, 2 runs (193 atoms): 150 to 205 s each on 16 vCPUs (AMD EPYC).", "r²SCAN relaxation in our DFT code, 22 runs (193 to 194 atoms): 14 to 37 s each on one H100.", "r²SCAN single point with a search for lower states in our DFT code, 3 runs (194 atoms): 14 to 19 s each on one H100.", "HSE06 relaxation in our DFT code, 4 runs (194 atoms): 20 to 37 s each on one H100.", "HSE06 single point with a search for lower states in our DFT code, 3 runs (194 atoms): 44 to 72 s each on one H100.", "HISS single point with a search for lower states in our DFT code, 3 runs (194 atoms): 61 to 116 s each on one H100.", "TASK single point with a search for lower states in our DFT code, 3 runs (194 atoms): 17 to 24 s each on one H100."]}